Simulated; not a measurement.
{"material": "amorphous Be₀.₉Er₀.₁O₁.₀₅ on Ge", "family": "amorphous insulators on silicon, germanium and other cubic channels", "design": {"channel": "Ge", "host": "Be", "guest": "Er", "share": 0.1, "nitrogen": 0}, "what": "one cell of amorphous Be₀.₉Er₀.₁O₁.₀₅", "formula": "Be59Er6O68", "method": "Quenched from the melt with the learned potential PET-MAD, which also gave the vibrations, and relaxed with its cell in r²SCAN (our DFT code). The gap with vibrations is from one snapshot, so its difference from the gap at rest is noisy. A gap is at Γ. It passes over one filled level for every 20 anions, and up to as many empty ones that are spread over fewer than ten atoms. The optical permittivity is from r²SCAN in VASP.", "check_against_measurements": {"summary": "This method failed its check, against internal photoemission from one group on 12 channels and photoemission from seven groups on silicon. Between channels, a change in the insulator's conduction edge over the channel's valence edge was 0.68 eV off (root mean square), where 0.5 was allowed and predicting no change gives 0.70. A change of insulator was 0.69 eV off for electrons, against 0.64, and 0.87 for holes, against 0.92. Without silica, both were about twice as far off as predicting no change. Against internal photoemission, the conduction edges of insulators other than silica lay 0.5 eV too low on silicon, on average, and 0.5 eV too high on germanium. Barriers for holes were 0.7 eV too high on average, and Al₂O₃'s and HfO₂'s on silicon 0.9 to 2.3 eV too high. Nine of the alloy channels weren't compared, SiGe among them. The channel's gap, which the barrier for electrons subtracts, is unchecked, as are the density, the permittivity and the bonds.", "properties": {}}, "known_limit": "Where our DFT code holds a lanthanide's 4f shell in the core, it uses pslibrary's PAW files with an added f projector. That projector was set by agreement with VASP, so a repeat in VASP isn't wholly independent.", "caveats": ["The learned potential treated Er as Y. DFT has Er with its 4f shell in the core, so the edges leave out any 4f levels.", "By our own rule, a cell is partly crystallised if its cations' strongest Bragg peak is over half a perfect crystal's. Glassy ones have 0.15 to 0.4 of it, and some lie between.", "The hybrid's gaps of these glasses can miss those of real films by about 2 eV either way. Silica's is 9.9 eV against a measured 8.9 (Afanas'ev and Stesmans, 2000)."], "quench_ps": 14.4, "partly_crystallised": false, "density_g_cm3": 3.437, "optical_permittivity_zz": 2.786, "gap_ev": {"r2scan": 4.955, "hse06": 6.105, "dielectric_dependent_pbe0": 7.923, "dielectric_dependent_pbe0_with_vibrations": 7.338}, "cations": {"Be": {"anions_around": 3.508, "median_bond_angstrom": 1.594}, "Er": {"anions_around": 7.167, "median_bond_angstrom": 2.288}}, "largest_force_left_ev_angstrom": 0.033, "structure_from_learned_potential": {"lattice_angstrom": [[10.844, 0.0, 0.0], [0.0, 10.844, 0.0], [0.0, 0.0, 10.844]], "sites_fractional": [["Be", 0.6721, 0.1923, 0.3877], ["Be", 0.7042, 0.8307, 0.7634], ["Be", 0.3853, 0.4985, 0.3552], ["Be", 0.413, 0.5139, 0.8874], ["O", 0.829, 0.73, 0.5049], ["Be", 0.7942, 0.3567, 0.3482], ["O", 0.0308, 0.4124, 0.6335], ["Be", 0.4486, 0.1668, 0.6348], ["O", 0.3408, 0.4476, 0.7708], ["Be", 0.441, 0.6394, 0.2106], ["O", 0.1156, 0.9278, 0.1791], ["Be", 0.3965, 0.9495, 0.0105], ["O", 0.4529, 0.8166, 0.0271], ["O", 0.311, 0.1384, 0.3443], ["Be", 0.7189, 0.0014, 0.0709], ["Er", 0.0786, 0.3514, 0.9301], ["Be", 0.8322, 0.4743, 0.1226], ["O", 0.3927, 0.997, 0.1468], ["O", 0.5388, 0.5235, 0.3692], ["O", 0.4014, 0.3452, 0.3951], ["Be", 0.2003, 0.8856, 0.4915], ["Be", 0.8463, 0.8437, 0.9669], ["O", 0.8329, 0.0809, 0.0813], ["Be", 0.8949, 0.4143, 0.6779], ["O", 0.604, 0.9103, 0.2513], ["O", 0.3525, 0.6437, 0.8717], ["Be", 0.0457, 0.1064, 0.8895], ["Be", 0.9046, 0.7135, 0.1494], ["O", 0.4193, 0.7643, 0.2729], ["Be", 0.4786, 0.4235, 0.7091], ["O", 0.1532, 0.2755, 0.4659], ["O", 0.2054, 0.6052, 0.6528], ["Be", 0.7342, 0.3771, 0.5712], ["O", 0.7996, 0.4946, 0.5943], ["Be", 0.2001, 0.8906, 0.8444], ["O", 0.8196, 0.2873, 0.6474], ["O", 0.7893, 0.214, 0.302], ["O", 0.1436, 0.0183, 0.8393], ["Be", 0.975, 0.7713, 0.5857], ["Be", 0.1936, 0.7455, 0.6542], ["O", 0.5491, 0.2897, 0.9768], ["Be", 0.336, 0.3096, 0.788], ["Be", 0.2595, 0.0996, 0.8581], ["O", 0.537, 0.0604, 0.6566], ["Be", 0.7033, 0.8275, 0.1927], ["Be", 0.0978, 0.8469, 0.0639], ["Be", 0.4206, 0.2277, 0.2976], ["O", 0.6018, 0.0783, 0.0558], ["O", 0.7046, 0.6835, 0.7036], ["O", 0.1466, 0.0164, 0.4785], ["Be", 0.465, 0.8719, 0.1926], ["Be", 0.336, 0.7485, 0.9602], ["Be", 0.9849, 0.9788, 0.4966], ["O", 0.9439, 0.3535, 0.3804], ["Be", 0.291, 0.4574, 0.1178], ["Be", 0.8336, 0.214, 0.7808], ["Be", 0.0959, 0.1503, 0.4912], ["O", 0.5549, 0.1514, 0.2871], ["Be", 0.8587, 0.7957, 0.3797], ["O", 0.8307, 0.8734, 0.8308], ["O", 0.5633, 0.482, 0.8196], ["Be", 0.0712, 0.5464, 0.6085], ["O", 0.9702, 0.6471, 0.6749], ["O", 0.1097, 0.5282, 0.4542], ["Be", 0.4911, 0.1079, 0.1506], ["O", 0.7184, 0.8594, 0.0487], ["O", 0.5365, 0.7331, 0.5195], ["Be", 0.2953, 0.2497, 0.4554], ["O", 0.6669, 0.3263, 0.4539], ["O", 0.3446, 0.8947, 0.4771], ["Be", 0.0187, 0.9721, 0.2719], ["Be", 0.8641, 0.9503, 0.7157], ["O", 0.6835, 0.886, 0.6247], ["Be", 0.6076, 0.0198, 0.3395], ["Be", 0.9263, 0.199, 0.3521], ["O", 0.1701, 0.3829, 0.1228], ["O", 0.9682, 0.1996, 0.8224], ["O", 0.7914, 0.078, 0.6947], ["Be", 0.5878, 0.8081, 0.9574], ["O", 0.5849, 0.887, 0.8354], ["O", 0.95, 0.1303, 0.4933], ["O", 0.2443, 0.239, 0.8619], ["O", 0.6744, 0.064, 0.4566], ["Be", 0.411, 0.7643, 0.4163], ["Er", 0.572, 0.1164, 0.854], ["O", 0.0106, 0.1215, 0.256], ["O", 0.264, 0.8392, 0.7278], ["O", 0.5733, 0.6054, 0.156], ["O", 0.933, 0.5757, 0.1537], ["O", 0.4653, 0.2676, 0.7332], ["Be", 0.4946, 0.5925, 0.5052], ["Be", 0.996, 0.5671, 0.803], ["O", 0.337, 0.1513, 0.5596], ["O", 0.7173, 0.4678, 0.008], ["Be", 0.8242, 0.6285, 0.6209], ["Be", 0.8575, 0.1614, 0.5962], ["Be", 0.8271, 0.3953, 0.9299], ["Er", 0.2154, 0.1129, 0.1675], ["O", 0.9476, 0.9073, 0.3753], ["O", 0.8993, 0.3543, 0.0591], ["Be", 0.6699, 0.0244, 0.596], ["Be", 0.6384, 0.6076, 0.8054], ["Er", 0.4608, 0.8709, 0.6683], ["O", 0.1292, 0.7693, 0.526], ["O", 0.5164, 0.4699, 0.5823], ["O", 0.3811, 0.446, 0.0115], ["Er", 0.0619, 0.4709, 0.2617], ["O", 0.959, 0.7982, 0.0441], ["Be", 0.6294, 0.3811, 0.9034], ["O", 0.3815, 0.0351, 0.8967], ["Be", 0.2179, 0.6131, 0.503], ["Be", 0.3038, 0.0483, 0.461], ["O", 0.7426, 0.4419, 0.2413], ["Be", 0.6815, 0.7578, 0.5642], ["Be", 0.5361, 0.401, 0.4565], ["Er", 0.7181, 0.2511, 0.1085], ["O", 0.3508, 0.6174, 0.4533], ["Be", 0.4337, 0.3211, 0.0427], ["O", 0.3328, 0.5382, 0.2262], ["O", 0.9008, 0.4609, 0.827], ["Be", 0.6339, 0.5832, 0.0318], ["O", 0.8101, 0.7585, 0.2496], ["Be", 0.2466, 0.5641, 0.791], ["O", 0.3989, 0.2332, 0.1478], ["Be", 0.0584, 0.3816, 0.4961], ["Be", 0.9611, 0.125, 0.116], ["O", 0.9583, 0.9101, 0.62], ["O", 0.1202, 0.5409, 0.8626], ["O", 0.2131, 0.8268, 0.9738], ["O", 0.7416, 0.278, 0.8758], ["O", 0.6322, 0.6746, 0.929], ["O", 0.0683, 0.1457, 0.0269], ["Be", 0.6293, 0.5282, 0.2613]]}, "structure_after_r2scan": {"lattice_angstrom": [[10.639, -0.116, -0.093], [-0.116, 10.978, -0.086], [-0.093, -0.086, 10.853]], "sites_fractional": [["Be", 0.6693, 0.1912, 0.3859], ["Be", 0.7025, 0.8329, 0.7651], ["Be", 0.3899, 0.495, 0.3491], ["Be", 0.4126, 0.5095, 0.8876], ["O", 0.8272, 0.7322, 0.5062], ["Be", 0.7935, 0.3524, 0.3439], ["O", 0.0288, 0.4189, 0.6298], ["Be", 0.4528, 0.1674, 0.6373], ["O", 0.3393, 0.4454, 0.7649], ["Be", 0.4438, 0.6394, 0.2089], ["O", 0.1139, 0.9262, 0.182], ["Be", 0.3733, 0.9377, 0.0134], ["O", 0.4559, 0.8153, 0.0309], ["O", 0.3053, 0.1386, 0.3431], ["Be", 0.7195, 0.0041, 0.0692], ["Er", 0.081, 0.3515, 0.9327], ["Be", 0.8328, 0.4733, 0.1192], ["O", 0.3876, 0.9904, 0.15], ["O", 0.5458, 0.5214, 0.3681], ["O", 0.4017, 0.3447, 0.3885], ["Be", 0.1961, 0.8887, 0.4968], ["Be", 0.8474, 0.8444, 0.967], ["O", 0.8351, 0.0854, 0.0743], ["Be", 0.8927, 0.4162, 0.6774], ["O", 0.6066, 0.9102, 0.2531], ["O", 0.3539, 0.6385, 0.8756], ["Be", 0.0445, 0.1094, 0.8882], ["Be", 0.9068, 0.7117, 0.1479], ["O", 0.4189, 0.762, 0.2727], ["Be", 0.4807, 0.4233, 0.7074], ["O", 0.1549, 0.2768, 0.4731], ["O", 0.2087, 0.6068, 0.6504], ["Be", 0.7313, 0.3785, 0.5687], ["O", 0.7972, 0.4963, 0.5944], ["Be", 0.206, 0.8976, 0.8421], ["O", 0.8152, 0.289, 0.6455], ["O", 0.7868, 0.2104, 0.2973], ["O", 0.1385, 0.0181, 0.8363], ["Be", 0.9737, 0.7795, 0.5901], ["Be", 0.1934, 0.7458, 0.6522], ["O", 0.5487, 0.2888, 0.9812], ["Be", 0.3345, 0.3092, 0.784], ["Be", 0.2558, 0.1022, 0.8608], ["O", 0.5343, 0.0587, 0.6641], ["Be", 0.7067, 0.8305, 0.1925], ["Be", 0.1004, 0.8481, 0.0645], ["Be", 0.4186, 0.2245, 0.2954], ["O", 0.6012, 0.0795, 0.0576], ["O", 0.7033, 0.6864, 0.7047], ["O", 0.1468, 0.0198, 0.4839], ["Be", 0.4646, 0.8688, 0.1915], ["Be", 0.3414, 0.7456, 0.9595], ["Be", 0.9804, 0.9827, 0.4994], ["O", 0.9454, 0.3515, 0.3774], ["Be", 0.2897, 0.4571, 0.1149], ["Be", 0.8308, 0.2163, 0.7798], ["Be", 0.0968, 0.1525, 0.4967], ["O", 0.5499, 0.1458, 0.2898], ["Be", 0.8578, 0.796, 0.3803], ["O", 0.8309, 0.8802, 0.8327], ["O", 0.5637, 0.483, 0.8221], ["Be", 0.0659, 0.5524, 0.6052], ["O", 0.9707, 0.65, 0.6789], ["O", 0.1127, 0.5247, 0.4513], ["Be", 0.4888, 0.1022, 0.151], ["O", 0.7211, 0.8639, 0.0501], ["O", 0.5366, 0.7331, 0.5183], ["Be", 0.2968, 0.2502, 0.4532], ["O", 0.6679, 0.326, 0.4479], ["O", 0.3436, 0.8942, 0.4778], ["Be", 0.0172, 0.9733, 0.2741], ["Be", 0.862, 0.9574, 0.7186], ["O", 0.6818, 0.8888, 0.6268], ["Be", 0.6066, 0.0187, 0.3426], ["Be", 0.9266, 0.1974, 0.3501], ["O", 0.1652, 0.3857, 0.1227], ["O", 0.9682, 0.2044, 0.8246], ["O", 0.7902, 0.0827, 0.6962], ["Be", 0.589, 0.809, 0.9586], ["O", 0.5801, 0.8834, 0.8355], ["O", 0.948, 0.1328, 0.4935], ["O", 0.2428, 0.2396, 0.8592], ["O", 0.673, 0.0683, 0.4621], ["Be", 0.4125, 0.7635, 0.4155], ["Er", 0.5625, 0.1167, 0.8609], ["O", 0.0126, 0.1203, 0.2556], ["O", 0.2694, 0.8374, 0.7309], ["O", 0.5771, 0.6048, 0.1559], ["O", 0.9348, 0.5761, 0.1549], ["O", 0.4681, 0.2679, 0.7367], ["Be", 0.5012, 0.59, 0.5031], ["Be", 0.9969, 0.5656, 0.804], ["O", 0.3442, 0.155, 0.5543], ["O", 0.7197, 0.4703, 0.0063], ["Be", 0.8225, 0.6293, 0.623], ["Be", 0.8528, 0.1642, 0.594], ["Be", 0.8271, 0.3957, 0.9278], ["Er", 0.2163, 0.1052, 0.1683], ["O", 0.9435, 0.9116, 0.3766], ["O", 0.9019, 0.3554, 0.0568], ["Be", 0.6692, 0.0274, 0.6016], ["Be", 0.6407, 0.6094, 0.8074], ["Er", 0.4638, 0.8712, 0.6632], ["O", 0.1179, 0.7793, 0.535], ["O", 0.5205, 0.4673, 0.5806], ["O", 0.3771, 0.4384, 0.0077], ["Er", 0.0597, 0.4703, 0.2605], ["O", 0.9619, 0.7933, 0.0408], ["Be", 0.6267, 0.3807, 0.9049], ["O", 0.3751, 0.0364, 0.9062], ["Be", 0.2327, 0.5845, 0.5091], ["Be", 0.303, 0.0504, 0.4599], ["O", 0.7431, 0.4355, 0.2365], ["Be", 0.6834, 0.7613, 0.5649], ["Be", 0.5378, 0.3998, 0.4523], ["Er", 0.7222, 0.2504, 0.1037], ["O", 0.3565, 0.6072, 0.4508], ["Be", 0.4285, 0.3153, 0.0421], ["O", 0.3358, 0.5374, 0.2227], ["O", 0.8991, 0.4607, 0.8253], ["Be", 0.638, 0.5853, 0.0317], ["O", 0.8125, 0.7573, 0.2475], ["Be", 0.2471, 0.5612, 0.7892], ["O", 0.3945, 0.2265, 0.1456], ["Be", 0.0585, 0.3817, 0.4945], ["Be", 0.9657, 0.1253, 0.1144], ["O", 0.9527, 0.9172, 0.6219], ["O", 0.1227, 0.5374, 0.8628], ["O", 0.2262, 0.8403, 0.977], ["O", 0.7382, 0.2782, 0.8751], ["O", 0.6387, 0.6773, 0.9315], ["O", 0.0741, 0.1466, 0.0263], ["Be", 0.6336, 0.5256, 0.2582]]}, "run_times": ["r²SCAN and HSE06 on the channel's crystal in our DFT code (8 atoms): 44 s on 16 vCPUs (Intel Xeon).", "melt, quench and vibrations of the glass with PET-MAD, 6 runs (133 atoms): 4,150 to 4,262 s each on 4 vCPUs (AMD EPYC).", "r²SCAN relaxation of the glass in our DFT code, 6 runs (133 atoms): 213 to 544 s each on 16 vCPUs (AMD EPYC, Intel Xeon).", "levels of the glass in our DFT code, once with HSE06 and twice with dielectric-dependent PBE0, 6 runs (133 atoms): 151 to 273 s each on 16 vCPUs (AMD EPYC, Intel Xeon).", "melt and quench of the insulator on the channel with PET-MAD, 10 runs (278 atoms): 735 to 3,117 s each on 16 vCPUs (AMD EPYC, Intel Xeon).", "r²SCAN relaxation of the stack in our DFT code, 10 runs (278 atoms): 236 to 1,411 s each on 16 vCPUs (AMD EPYC, Intel Xeon)."]}